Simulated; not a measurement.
{"formula": "ScRu5Ga4", "space_group": "P4/mmm", "property": "plasma frequency and Fermi velocity", "method": {"name": "r²SCAN", "program": "The DFT code and BoltzTraP2 26.3.1", "known_error": "In our tests on 28 metals, its plasma frequencies missed the measured ones by 13% in the median and were mostly too high, most of all in the magnets Fe and FeSn, at 1.7 and 2.6 times the measured."}, "notes": ["BoltzTraP2 interpolated the bands from 891 irreducible k-points. The sums over the Fermi surface are at 300 K, without spin–orbit coupling. The plasma frequency is Drude's, unscreened. All electrons are taken to have one mean free path λ, which isn't calculated. Correlations that make electrons heavier are left out.", "These are the figures of the magnetic order that is given, and can change much with that order."], "caution": "The crystal's structure or ground state is in some doubt; see the notes after the results.", "values": {"plasma_frequency_eV": 5.84, "rms_fermi_velocity_1e5_m_per_s": 4.48, "resistivity_times_mean_free_path_1e-16_ohm_m2": 7.8, "lowest_plasma_frequency_eV": 4.74, "highest_plasma_frequency_eV": 6.32, "resistivity_times_mean_free_path_along_best_axis_1e-16_ohm_m2": 6.63, "resistivity_times_mean_free_path_along_worst_axis_1e-16_ohm_m2": 12.0, "spin_polarisation_of_current_percent": -1}, "structure": {"cell": {"a": 3.059, "c": 15.034}, "sites": [["Sc", "1a", 0, 0, 0], ["Ru", "1d", 0.5, 0.5, 0.5], ["Ru", "2h", 0.5, 0.5, 0.1117], ["Ru", "2h", 0.5, 0.5, 0.3046], ["Ga", "2g", 0, 0, 0.2051], ["Ga", "2g", 0, 0, 0.4018]], "relaxed_in": "r²SCAN", "starting_structure": "a calculated one from the Alexandria database"}, "ground_state": {"method": "r²SCAN", "program": "dft", "energy_above_hull_meV_per_atom": 70, "magnetic_order": "ferromagnetic", "kind_of_order_is_decided_in_this_method": false}, "notes_on_the_results": {"notes": ["The plasma frequency is 6.32 eV in the ab plane and 4.74 along c, with a root mean square of 5.84.", "The resistivity times λ is 6.63 × 10⁻¹⁶ Ω m² in the ab plane and 12.0 along c, with a harmonic mean of 7.80.", "The mean plasma frequency is 4.11 eV for the majority spin and 4.15 eV for the minority spin, which add in squares. In these sums the two spins have 0.42 and 0.50 states per eV and atom, with root-mean-square velocities of 4.66 and 4.32 × 10⁵ m/s. With one relaxation time, the current's spin polarisation is 1%, in favour of the minority spin.", "The remaining notes are on the crystal's structure and ground state.", "The magnetic order is undecided, since the lowest states are too close to rank with confidence. DFT often gives a metal weak moments that the real one lacks, so this one's may not be real."]}, "run_times": {"this_property": ["r²SCAN single point with band energies, 8 runs (10 atoms, 676 k-points, spin-polarised): from 18 s (bands at 63 k-points) to 37 s (bands at 320 k-points) on 16 vCPUs (AMD EPYC), summing to 3.9 min.", "BoltzTraP2, band interpolation and Boltzmann transport, 4 runs (10 atoms, 20 bands): from 14 s (63 irreducible k-points) to 26 s (891 irreducible k-points) on 4 vCPUs (AMD EPYC), summing to 78 s.", "Together these used 68 vCPU-minutes."]}}